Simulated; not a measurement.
{"formula": "CuNi9O10", "space_group": "P-1", "property": "refractive index and optical absorption", "method": {"name": "r²SCAN+U by independent particles, moved to HSE06's gap, without excitons, local fields, phonons or spin–orbit coupling", "program": "dft", "known_error": "We have no test on magnets, and in our tests on 54 other crystals with direct gaps over 1.2 eV, it missed the refractive index measured below the gap by 3% on average."}, "notes": ["The onsets share the error of HSE06's gap. In our tests on 44 magnetic insulators of 3d metals, HSE06 missed the measured gap, mostly an edge of absorption, by 0.7 eV on average, and was usually too wide.", "Coordinates of k are in the reciprocal axes of the conventional cell.", "The remaining notes are on the crystal's structure and ground state.", "r²SCAN binds monovalent Cu in oxides too weakly against divalent Cu and the metal, by about 0.1 eV for each Cu atom in our test against measurement. So it makes Cu₂O unstable against CuO and Cu, though the real one is stable.", "r²SCAN+U can choose the wrong magnetic order, or give one to a crystal that really has none."], "caution": "Some of these results are doubtful; see the notes after them.", "structure": {"cell": {"a": 5.111, "b": 5.928, "c": 6.589, "alpha": 102.6, "beta": 97.57, "gamma": 105.79}, "sites": [["Cu", "1a", 0, 0, 0], ["Ni", "1c", 0, 0.5, 0], ["Ni", "2i", 0.2, 0.9004, 0.4004], ["Ni", "2i", 0.2018, 0.4017, 0.3992], ["Ni", "2i", 0.3971, 0.2959, 0.8013], ["Ni", "2i", 0.4002, 0.796, 0.7998], ["O", "2i", 0.0973, 0.4475, 0.6988], ["O", "2i", 0.1001, 0.9492, 0.7015], ["O", "2i", 0.2918, 0.8568, 0.097], ["O", "2i", 0.3158, 0.3713, 0.1069], ["O", "2i", 0.4986, 0.2472, 0.4988]], "relaxed_in": "r²SCAN+U (U = 2.4 eV on Ni)", "starting_structure": "a calculated one from the Materials Project"}, "values": {"refractive_index_at_long_wavelengths": 2.17, "electronic_permittivity": 4.71, "refractive_index_at_589_nm": 2.25, "refractive_index_at_589_nm_by_polarisation": {"at 46° from a": 2.18, "at 18° from c": 2.23, "at 24° from b": 2.33}, "birefringence_at_long_wavelengths": 0.095, "birefringence_at_589_nm": 0.147, "abbe_number": 16, "onset_of_direct_absorption_at_1_per_μm_eV": 3.02, "onset_above_band_gap_eV": 0.2, "onset_of_direct_absorption_at_10_per_μm_eV": 3.03, "direct_absorption_at_589_nm_per_μm": 0, "efficiency_of_an_ideal_solar_cell_0.5_μm_thick_by_direct_absorption_percent": 1.8}, "ground_state": {"method": "r²SCAN+U", "program": "dft", "energy_above_hull_meV_per_atom": 26, "magnetic_order": "ferrimagnetic", "kind_of_order_is_decided_in_this_method": false}, "notes_on_the_results": {"notes": ["Every transition is moved up by 2.20 eV, which makes the least direct gap 3.02 eV, as in HSE06. The band gap in HSE06 is 2.82 eV, and without phonons nothing is absorbed between the two.", "The transition across r²SCAN+U's least direct gap, at a point near k = (−0.42, 0.22, 0.02), is weak: its Kane energy 2|p|²/m is 0.06 eV, as a mean over polarisations. No transition at that point up to 3.0 eV higher has a mean Kane energy of 1 eV. But absorption is strong just above that gap, so the transition across the least direct gap doesn't describe the edge.", "Some polarisation reaches 1 per μm at 3.02 eV, but from 3.25 to 3.90 eV none does, and only at 4.11 eV do they all. The first polarisation lies at 7° from b and the last at 46° from a, 65° apart. In between, the strongest absorption falls back to 0.00 per μm, at 3.39 eV.", "Up to 10 eV, the mean ε₂, smoothed, has peaks of 2.5 at 4.7 eV and 10 at 6.8 eV.", "Sunlight (AM1.5G) offers 2.9 mA/cm² above the band gap of 2.82 eV, of which a film 500 nm thick on a mirror, with no reflection at its front, absorbs 0.8 by direct transitions. With only the radiative loss of a perfect absorber with that gap, a film's efficiency would be 1.8%. That is as uncertain as the absorption near the edge.", "The shift exceeds the gap that it corrects, so the strength of the absorption near the edge is uncertain. Where that absorption is strong, the index is uncertain too, even at long wavelengths. In a magnet one shift for all transitions is crude, and those within an ion's own shell, which colour many such crystals, are missing.", "A weaker band lies below the main absorption, and the onset at 1 per μm may be either's.", "The remaining notes are on the crystal's structure and ground state.", "The magnetic order is undecided, since the lowest states are too close to rank with confidence.", "The gap depends on the order: in r²SCAN+U and on the same k-points, another state, with opposed spins and no net moment, has a gap that is 0.06 eV wider.", "The crystal has moments on Cu, which has no U, and in our tests on such compounds the gap in r²SCAN+U was typically a third of HSE06's."]}, "run_times": {"this_property": ["HSE06 single point with band energies (20 atoms, 48 k-points, bands at 6 k-points, spin-polarised): 98 s on 16 vCPUs (AMD EPYC).", "r²SCAN+U single point with independent-particle optics, 2 runs (20 atoms, 280 k-points, spin-polarised): 2.3 min (1 k-point for the optics, 70 empty bands) and 59 min (92 empty bands) on 16 vCPUs (AMD EPYC).", "Together these used 17 vCPU-hours."]}}